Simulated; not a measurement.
{"material": "amorphous SiO₂/largely crystalline HfO₂ with an oxide layer of 50% Gd and 50% Sm", "family": "dipole layers between amorphous silica and largely crystalline hafnia", "design": {"dopant": "Sm", "codopant": "Gd", "share": 50}, "added_cations_1e14_per_cm2": {"Gd": 3.63, "Sm": 3.63}, "method": "Learned potentials made this structure. NEP89 quenched the two films, and PET-MAD relaxed them, and then, with every mass set to 25 u, melted the middle of the stack at 5000 K, held it at 3200 K for 4.5 ps, cooled it to 1400 K in 9 ps and then to 100 K, and relaxed it. r²SCAN in VASP at 420 eV (PAW, Γ point, dipole correction) then relaxed it for up to 12 steps, towards 0.12 eV/Å. Atoms tagged 0 stayed where the potentials put them, and those tagged 2 moved as one body. A threshold shift is the vacuum step of a blank, which is the same stack with a layer of HfO₂, less this stack's. The learned potential is poor for open 4f shells, so it melted Y in place of Gd, and only the DFT relaxation tells the two apart. There Gd is trivalent, with its 4f electrons held in the core, so their levels are left out of the gap. The learned potential is poor for open 4f shells, so it melted Y in place of Sm, and only the DFT relaxation tells the two apart. There Sm is trivalent, with its 4f electrons held in the core, so their levels are left out of the gap. Our DFT code has no PAW file of Eu, Gd or Yb with 4f in the core, so VASP calculated these cells. The undoped ones are our DFT code's.", "check_against_measurements": "This method missed its check: for six elements, differences between mean shifts were 0.32 V off, where 0.25 was allowed and predicting no change gives 0.44. That supports a large change's direction, and not its size. The other quantities are unchecked. Measured with Gd alone, in other stacks: about −0.35 V from a cap of unknown dose, though +0.11 V without the gate's silicon overlayer (Caraveo-Frescas et al., Applied Physics Letters, 2012). No measured shift was compared for Sm.", "limits": "There is no silicon channel, gate metal or fixed charge, and the layer was put at the interface by hand. The potentials have no explicit long-range electrostatics. PET-MAD's energies favour large dipoles more than r²SCAN's do, so it probably exaggerates differences between layers. The slab's free faces can set its gap. The melt's height is fixed by an assumed volume for each oxide, which the added thickness mostly repeats.", "note": "This is one small glass. Its step scatters from glass to glass by 0.6 to 1.2 V, depending on the layer, so only the mean of many is a prediction. A state's shares are of its weight inside VASP's PAW spheres, and another division would give other shares.", "caution": "Some of these results are doubtful; see the notes after them.", "zero_of_the_shifts": "The blank only adds HfO₂ to HfO₂, which should shift nothing, yet its vacuum step lies 0.26 ± 0.05 V from that of the stack with no layer, for an unknown cause. So the zero of these shifts is unsure by about that much, and those from the blank were mostly more negative than the measured ones.", "threshold_shift_of_all_cells_V": {"mean": -0.564, "standard_error": 0.083, "cells": 127, "mean_from_the_stack_with_no_layer": -0.296}, "r2SCAN": {"vacuum_step_hafnia_less_silica_eV": -0.17, "slab_gap_eV": 3.979, "highest_filled_state_shares": {"O": 0.95, "Si": 0.0, "Hf": 0.02, "Sm": 0.01, "Gd": 0.02}, "lowest_empty_state_shares": {"O": 0.48, "Si": 0.5, "Hf": 0.0, "Sm": 0.01, "Gd": 0.01}, "threshold_shift_V": -1.096, "largest_force_left_eV_per_angstrom": 0.093, "dopants": {"Gd": {"effective_coordination_number": 6.09, "oxygen_bond_angstrom": 2.322, "share_of_its_oxygens_on_Si": 0.27, "share_of_its_oxygens_on_Hf": 0.68}, "Sm": {"effective_coordination_number": 5.02, "oxygen_bond_angstrom": 2.32, "share_of_its_oxygens_on_Si": 0.61, "share_of_its_oxygens_on_Hf": 0.33}}, "Si_O_Si_bridges": 43, "oxygens_on_one_Si": 10, "O_O_bonds": 0}, "structure_from_the_learned_potentials": {"cell_angstrom": [10.5, 10.5, 29.0], "elements": "O O Si O O O O O O Si Si O Si Si Si O O O Si O O O Si O O O Si Si O O Si O O O Si O Si O O Si O O O O O Si O Si O Si Si O O Si Si Si O O O O O Si O O O O Si Si O O O O Hf O O Hf Hf O O Hf O O O Hf O O O O O O O O O Hf O O O Hf Hf O O Hf O Hf O O Hf O Hf O Hf O O O Hf O Hf Hf O O O O O Hf Hf O Hf Hf Hf Hf O O O O O O Hf O O O O Hf O O Sm Gd Gd O Sm O O Sm O O Gd O O O O O O Gd Sm O", "tags": "01111011100000101111101111100001011011100010001001100011011011101101010121122121111122211211222211222111122221212111122222112112111111221122222211111111111111111111", "positions_angstrom": [[4.499, 5.243, 7.886], [2.115, 2.844, 9.504], [5.793, 4.785, 14.432], [6.538, 9.125, 11.006], [3.322, 1.202, 14.274], [5.368, 9.921, 7.715], [4.457, 2.474, 11.002], [8.651, 0.621, 10.949], [10.337, 6.989, 9.797], [0.792, 3.009, 8.536], [7.914, 2.068, 6.262], [8.447, 5.785, 8.395], [2.76, 0.124, 5.521], [0.438, 2.083, 5.751], [8.761, 6.906, 9.481], [2.792, 8.955, 5.108], [1.51, 8.726, 10.808], [7.839, 8.192, 8.932], [1.324, 7.162, 10.493], [4.905, 4.025, 13.33], [3.922, 8.762, 12.042], [0.823, 3.657, 5.366], [2.919, 9.532, 11.056], [6.038, 1.009, 9.692], [7.825, 9.492, 13.093], [9.85, 2.815, 11.863], [3.16, 3.393, 10.65], [3.788, 9.513, 7.909], [1.086, 4.467, 7.817], [6.609, 2.054, 5.256], [2.963, 7.455, 5.939], [2.539, 6.674, 9.501], [4.731, 3.863, 5.631], [7.397, 2.891, 10.722], [4.039, 6.012, 9.286], [4.02, 1.155, 5.103], [1.08, 6.108, 13.505], [7.719, 6.709, 10.766], [5.251, 7.1, 9.668], [8.201, 5.135, 6.938], [9.337, 1.757, 5.508], [6.716, 5.608, 6.369], [2.417, 0.417, 11.839], [8.079, 3.522, 6.966], [2.84, 0.066, 7.14], [6.01, 0.874, 8.131], [5.774, 6.437, 14.203], [5.057, 2.26, 5.789], [9.622, 5.495, 6.168], [8.926, 2.254, 10.652], [5.998, 2.004, 10.967], [3.342, 8.028, 7.416], [1.396, 0.926, 5.061], [5.08, 5.308, 6.356], [2.049, 0.683, 13.417], [0.658, 3.276, 12.644], [7.493, 1.018, 7.452], [6.35, 0.966, 12.188], [1.329, 6.384, 11.914], [1.676, 6.366, 5.956], [3.903, 4.784, 10.324], [6.677, 7.808, 10.055], [9.872, 2.708, 9.375], [4.261, 6.503, 5.558], [3.504, 9.726, 9.522], [0.068, 7.129, 14.249], [0.707, 5.04, 6.305], [7.45, 10.317, 11.756], [0.707, 1.94, 7.333], [2.143, 3.527, 11.947], [5.08, 1.998, 7.402], [4.797, 4.695, 15.797], [9.086, 4.698, 22.4], [5.619, 10.206, 20.336], [7.166, 10.2, 18.206], [3.834, 2.112, 23.505], [7.334, 2.112, 23.507], [9.364, 3.434, 16.422], [5.583, 6.061, 23.88], [1.888, 9.19, 18.216], [1.975, 10.2, 20.135], [7.62, 7.733, 18.808], [2.308, 7.478, 19.622], [8.956, 9.162, 18.251], [0.33, 8.835, 22.124], [9.087, 3.256, 23.929], [3.834, 8.834, 22.121], [3.68, 4.889, 18.21], [9.034, 2.329, 20.037], [3.838, 6.112, 21.922], [5.793, 1.927, 16.147], [2.079, 0.08, 16.738], [7.328, 8.833, 22.122], [9.078, 9.947, 22.407], [7.332, 6.114, 21.922], [9.079, 0.812, 23.88], [2.1, 4.945, 20.25], [0.603, 6.288, 19.838], [5.582, 9.951, 22.41], [7.338, 3.584, 22.114], [2.083, 3.254, 23.923], [0.314, 1.142, 19.853], [9.282, 8.467, 16.366], [7.748, 2.364, 15.802], [9.138, 5.241, 20.188], [0.334, 6.115, 21.92], [5.586, 4.7, 22.398], [5.583, 0.816, 23.886], [0.331, 7.358, 23.51], [9.036, 10.183, 20.219], [3.832, 7.358, 23.51], [3.991, 9.891, 18.358], [9.078, 8.502, 23.934], [5.552, 4.894, 20.228], [9.112, 3.725, 18.434], [5.556, 7.441, 20.325], [7.188, 6.06, 19.832], [0.332, 2.111, 23.504], [2.082, 6.059, 23.876], [3.836, 3.583, 22.112], [2.082, 0.812, 23.877], [0.33, 0.864, 21.921], [2.031, 7.704, 16.79], [7.33, 1.14, 19.738], [7.329, 7.358, 23.511], [0.412, 5.132, 18.161], [2.178, 3.549, 18.374], [2.082, 9.946, 22.405], [5.737, 8.778, 18.87], [3.926, 6.236, 19.718], [4.739, 7.259, 17.972], [3.693, 2.141, 18.021], [2.144, 2.221, 20.016], [9.013, 0.861, 15.32], [3.84, 0.864, 21.923], [2.082, 8.501, 23.933], [3.85, 1.029, 19.752], [7.401, 4.882, 18.22], [7.33, 0.864, 21.924], [0.334, 3.584, 22.11], [5.579, 8.505, 23.939], [2.086, 4.698, 22.398], [9.082, 6.061, 23.878], [5.585, 3.258, 23.925], [0.186, 6.713, 16.506], [5.504, 3.522, 17.874], [9.61, 9.336, 14.418], [1.976, 3.276, 16.334], [3.152, 3.614, 14.492], [2.407, 5.882, 14.429], [1.084, 2.092, 13.682], [5.569, 8.432, 13.37], [7.184, 4.011, 14.749], [7.642, 2.311, 17.927], [0.512, 1.607, 16.235], [1.061, 10.1, 14.044], [0.09, 10.422, 18.177], [10.482, 7.81, 18.635], [0.383, 4.595, 13.512], [4.734, 8.919, 15.26], [0.35, 2.487, 18.301], [4.168, 0.409, 16.195], [3.976, 6.881, 15.97], [5.599, 2.152, 19.735]]}, "structure_after_r2SCAN": {"cell_angstrom": [10.5, 10.5, 29.0], "elements": "O O Si O O O O O O Si Si O Si Si Si O O O Si O O O Si O O O Si Si O O Si O O O Si O Si O O Si O O O O O Si O Si O Si Si O O Si Si Si O O O O O Si O O O O Si Si O O O O Hf O O Hf Hf O O Hf O O O Hf O O O O O O O O O Hf O O O Hf Hf O O Hf O Hf O O Hf O Hf O Hf O O O Hf O Hf Hf O O O O O Hf Hf O Hf Hf Hf Hf O O O O O O Hf O O O O Hf O O Sm Gd Gd O Sm O O Sm O O Gd O O O O O O Gd Sm O", "tags": "01111011100000101111101111100001011011100010001001100011011011101101010121122121111122211211222211222111122221212111122222112112111111221122222211111111111111111111", "positions_angstrom": [[4.499, 5.243, 7.886], [2.148, 2.849, 9.45], [6.242, 4.536, 14.184], [6.565, 9.215, 10.826], [3.577, 1.016, 14.146], [5.368, 9.921, 7.715], [4.487, 2.448, 10.899], [8.71, 0.642, 10.845], [10.368, 7.024, 9.694], [0.792, 3.009, 8.536], [7.914, 2.068, 6.262], [8.447, 5.785, 8.395], [2.76, 0.124, 5.521], [0.438, 2.083, 5.751], [8.79, 6.951, 9.416], [2.792, 8.955, 5.108], [1.545, 8.653, 10.811], [7.865, 8.2, 8.786], [1.356, 7.114, 10.396], [5.442, 3.694, 13.053], [3.985, 8.592, 11.946], [0.823, 3.657, 5.366], [2.984, 9.423, 11.024], [6.129, 1.111, 9.677], [7.971, 9.422, 12.893], [9.978, 2.705, 11.872], [3.213, 3.381, 10.575], [3.788, 9.513, 7.909], [1.086, 4.467, 7.817], [6.609, 2.054, 5.256], [2.963, 7.455, 5.939], [2.573, 6.668, 9.402], [4.731, 3.863, 5.631], [7.481, 2.948, 10.779], [4.075, 6.021, 9.271], [4.02, 1.155, 5.103], [1.295, 5.964, 13.327], [7.755, 6.831, 10.717], [5.293, 7.116, 9.595], [8.201, 5.135, 6.938], [9.337, 1.757, 5.508], [6.716, 5.608, 6.369], [2.538, 0.328, 11.765], [8.079, 3.522, 6.966], [2.84, 0.066, 7.14], [6.01, 0.874, 8.131], [6.173, 6.169, 13.935], [5.057, 2.26, 5.789], [9.622, 5.495, 6.168], [8.984, 2.277, 10.662], [6.062, 2.079, 11.011], [3.342, 8.028, 7.416], [1.396, 0.926, 5.061], [5.08, 5.308, 6.356], [2.252, 0.554, 13.35], [0.795, 3.164, 12.642], [7.493, 1.018, 7.452], [6.437, 0.962, 12.159], [1.386, 6.186, 11.712], [1.676, 6.366, 5.956], [3.936, 4.806, 10.326], [6.703, 7.875, 9.924], [9.893, 2.774, 9.377], [4.261, 6.503, 5.558], [3.521, 9.69, 9.501], [0.338, 7.042, 14.048], [0.707, 5.04, 6.305], [7.514, 10.334, 11.644], [0.707, 1.94, 7.333], [2.25, 3.458, 11.9], [5.08, 1.998, 7.402], [5.197, 4.45, 15.516], [9.482, 4.481, 22.202], [6.015, 9.991, 20.162], [7.555, 9.988, 18.05], [4.23, 1.894, 23.308], [7.73, 1.895, 23.31], [9.766, 3.265, 16.293], [5.98, 5.843, 23.683], [2.269, 8.956, 18.047], [2.357, 9.967, 19.949], [7.988, 7.518, 18.644], [2.687, 7.238, 19.419], [9.331, 8.943, 18.121], [0.726, 8.617, 21.926], [9.483, 3.038, 23.732], [4.23, 8.616, 21.924], [4.032, 4.714, 17.976], [9.436, 2.09, 19.876], [4.234, 5.895, 21.724], [6.202, 1.783, 15.961], [2.502, -0.156, 16.613], [7.725, 8.615, 21.925], [9.475, 9.729, 22.21], [7.728, 5.896, 21.724], [9.476, 0.595, 23.682], [2.52, 4.722, 20.071], [1.009, 6.058, 19.668], [5.978, 9.733, 22.213], [7.735, 3.366, 21.916], [2.479, 3.036, 23.726], [0.713, 0.905, 19.676], [9.556, 8.288, 16.215], [8.155, 2.22, 15.667], [9.527, 5.004, 20.014], [0.731, 5.897, 21.723], [5.983, 4.483, 22.201], [5.979, 0.598, 23.689], [0.727, 7.14, 23.313], [9.428, 9.961, 20.037], [4.229, 7.141, 23.312], [4.385, 9.667, 18.214], [9.474, 8.284, 23.737], [5.945, 4.675, 20.0], [9.52, 3.498, 18.307], [5.948, 7.212, 20.166], [7.585, 5.845, 19.649], [0.729, 1.893, 23.306], [2.478, 5.841, 23.679], [4.233, 3.365, 21.914], [2.479, 0.594, 23.68], [0.726, 0.646, 21.723], [2.302, 7.454, 16.647], [7.724, 0.923, 19.57], [7.725, 7.14, 23.314], [0.817, 4.866, 18.045], [2.556, 3.333, 18.215], [2.478, 9.728, 22.208], [6.135, 8.561, 18.734], [4.315, 6.018, 19.543], [5.105, 7.066, 17.85], [4.079, 1.931, 17.863], [2.535, 1.983, 19.84], [9.329, 0.704, 15.141], [4.236, 0.646, 21.725], [2.478, 8.284, 23.735], [4.239, 0.805, 19.576], [7.842, 4.699, 18.029], [7.726, 0.646, 21.726], [0.731, 3.366, 21.912], [5.976, 8.287, 23.742], [2.482, 4.48, 22.201], [9.479, 5.843, 23.681], [5.981, 3.04, 23.727], [0.397, 6.424, 16.326], [5.897, 3.327, 17.736], [9.801, 9.167, 14.241], [2.356, 3.08, 16.183], [3.526, 3.413, 14.27], [2.687, 5.722, 14.132], [1.306, 1.964, 13.616], [5.816, 8.193, 13.163], [7.651, 3.845, 14.566], [8.046, 2.107, 17.78], [0.896, 1.337, 16.09], [1.293, 9.989, 14.036], [0.477, 10.179, 17.997], [10.796, 7.557, 18.507], [0.514, 4.499, 13.476], [5.1, 8.696, 15.136], [0.746, 2.257, 18.152], [4.592, 0.214, 16.055], [4.294, 6.619, 15.85], [5.992, 1.913, 19.556]]}, "notes_on_the_results": {"known_limit": "Where our DFT code holds a lanthanide's 4f shell in the core, it uses pslibrary's PAW files with an added f projector. That projector was set by agreement with VASP, so a repeat in VASP isn't wholly independent. "}, "run_times": ["melt and quench of 2 cells with the learned potential PET-MAD, 64 runs (164 atoms): 3,923 to 6,856 s each on 4 vCPUs (AMD EPYC).", "r²SCAN relaxation in VASP, 127 runs (164 atoms): 1,276 to 7,498 s each on 16 vCPUs (AMD EPYC, Intel Xeon).", "HSE06 single point in VASP, 4 runs (164 atoms): 1,474 to 2,266 s each on 16 vCPUs (AMD EPYC)."]}